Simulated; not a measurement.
{"step": "AlClI3* → AlClI2* + I*", "face": "γ-TiAl(110)", "about": "Part of a network of reactions for the thermal atomic layer deposition of TiAl on itself. The slab was cut from the crystal at rev-vdW-DF2's lattice (a = 2.808, c = 4.064 Å), and is 8.4 Å thick, with its lowest 57% of atoms held and Al outermost. Its indices are those of the usual four-atom cell, whose a is √2 times that one. In rev-vdW-DF2 it had the lowest surface energy, by only 1 to 3%, of 8 endings of 5 low-index faces that aren't polar, each in its smallest cell, at chemical potentials midway between those of the film's equilibria with its two neighbouring solids. In rev-vdW-DF2's tests of this slab with Cl, CO and an adatom, a finer k-mesh than the energies' moved an energy of adsorption by up to 0.02 eV (1.3%), a wider cell (where the site was the same) by 0.02 eV (1.4%), and more held layers by 0.09 eV (6.0%), where the percentages are of those energies' mean size. The film is taken to be this form of the crystal, though it may grow in another, or be amorphous. The clean slab has no moment in rev-vdW-DF2, but r²SCAN+rVV10 has a magnetic state that is 5 meV an atom lower, which isn't used.", "method": "Plane-wave PAW DFT in our DFT code. rev-vdW-DF2 made the structures and vibrations, from starts that learned potentials proposed, and r²SCAN+rVV10, optB88-vdW and RPBE are single points on those structures. optB88-vdW is close kin to rev-vdW-DF2, so their agreement shows little, and RPBE has no dispersion, so it binds large fragments too weakly. A star marks what is adsorbed. Each fragment is alone in its cell on a clean face, where a film that grows is crowded and rough. Energies are electronic, with no zero-point energy unless they say so. The slab is Al48Ti36, with its lowest 48 atoms held, in a cell of 1.37 nm² by 25 Å, with a dipole correction. Its k-mesh is 2×2 shifted for structures and 3×3 for energies, which are extrapolated from a Gaussian smearing of 0.2 eV. Each energy had a search for lower electronic states. rev-vdW-DF2's also tested for a magnet, and the other methods have spin only where it found one. Wavenumbers are with the slab held still, so by the reduced mass the stretch of a bond to one of its atoms is too low, by up to about half where that atom is much the lighter. Reactants and products are each at their lowest found, and apart, from runs that aren't among those timed here. Atoms count as bonded within 1.22 times the sum of their covalent radii plus 0.1 Å, and hollows of different stacking aren't told apart.", "search": "The learned potential PET-MAD began 18 scans and 40 guesses with the bonds half made, and refined the lowest, which it also tried at 24 other places. DFT tried 1 of the lowest paths, and a lower one may exist. Moves between sites and conformers are taken to be faster than the step. One calculator jumped between all these structures, which is the likely cause of any warning on its trajectory's energy.", "known_errors": ["Against 15 barriers of small molecules on Ru, Rh, Ir and NiAl, derived from measurements (three are those of functionals that match molecular beams, one of them RPBE), the mean absolute error was 0.41 eV (46% of the mean size) in rev-vdW-DF2, 0.50 (55%) in r²SCAN+rVV10, 0.35 (39%) in optB88-vdW and 0.16 (18%) in RPBE. On average rev-vdW-DF2 put the 7 from the gas 0.56 eV (77%) too low, the 5 splittings on the surface 0.29 eV (31%) too low and the 3 recombinations 0.28 eV (22%) too high. In rev-vdW-DF2, 29 differences between them of over 0.2 eV (0.87 on average) were 58% off, and 86% had the right sign. So rev-vdW-DF2 missed our pass mark (0.2 eV and 25%, with differences under 50% off and 85% right in sign). RPBE met it. Trends between faces are barely tested. No measured case had a halogen, a precursor or a large ligand, or was on Mo or a silicide.", "In all 26 whole reactions that were checked against tabulated enthalpies (of metal halides, carbonyls and RuO₄), all four methods put the way from the gaseous precursor to the film too far uphill, by a mean 1.6 to 1.9 eV a molecule (47% to 57% of the mean size). Their spread doesn't show this error, and how it's shared among the steps is unknown.", "A random 162 steps were searched again on PET-MAD alone, about three times as hard and from another seed. In rev-vdW-DF2 its top was over 0.1 eV lower (about 14% of a typical barrier) in 24, and that much higher in 11. Only 10 of the lower ones were converged saddles that lead to the products, and those were at most 0.5 eV lower.", "As a test of the program alone, VASP made r²SCAN+rVV10 single points on the same structures for 1099 steps of smaller fragments without spin. Its barriers differed from our DFT code's by a mean 0.004 eV (0.6% of their mean size), and by at most 0.03."], "outcome": "On the lowest proposed path DFT couldn't converge this step's saddle, so the barrier is only an estimate, which may be too high or too low. The top is no stationary point: DFT relaxed it with its reacting coordinates held where PET-MAD's path was highest, and with springs on any other bond within the adsorbate that was about to part. ", "reaction_energy_eV": {"rev-vdW-DF2": -0.63, "r²SCAN+rVV10": -0.8, "optB88-vdW": -0.68, "RPBE": -1.17, "range": "0.54 eV, 66% of their mean size (0.17 eV without RPBE)", "signs": "agree"}, "in_rev-vdW-DF2": {"apart": {"AlClI3*": "Al to 2 Al and 2 Ti; Cl to 1 Al and 2 Ti; I to 1 Al (×2); I to 2 Al and 2 Ti", "AlClI2*": "Al to 4 Al and 1 Ti; Cl to 1 Al; I to 1 Al (×2)", "I*": "I to 2 Al"}, "at_the_top": {"bonds_to_the_slab_Å": {"Al1–Al(s)": [2.74, 2.74], "Al1–Ti(s)": [2.8, 2.88], "Cl2–Al(s)": [2.33], "Cl2–Ti(s)": [2.71, 2.71], "I3–Al(s)": [3.13], "I4–Al(s)": [2.8, 2.95], "I4–Ti(s)": [3.18, 3.19], "I5–Al(s)": [2.91]}, "own_bonds_Å": {"Al1–Cl2": 2.71, "Al1–I3": 2.62, "Al1–I4": 3.13, "Al1–I5": 2.72}, "bader_charge_e": -2.16, "bader_charges_e": {"Al1": 0.82, "Cl2": -0.92, "I3": -0.69, "I4": -0.68, "I5": -0.7}, "work_function_eV": {"clean": 4.29, "with_it": 4.36}, "d_band_centre_of_the_bonded_atoms_when_clean_eV": 1.13, "largest_move_of_a_slab_atom_Å": 0.62, "wavenumbers_cm-1": "30 33 37 52 58 64 69 83 89 105 131 157 207 269 319", "structure_Å": "Al1 0.00 0.00 1.42; Cl2 0.41 2.66 1.13; I3 -1.98 0.19 3.14; I4 0.06 -3.12 1.70; I5 2.17 0.01 3.06; Ti(s) 0.06 -1.50 -1.04; Ti(s) 0.05 1.17 -1.11; Al(s) 2.42 -0.20 0.16; Al(s) -2.36 -0.12 0.04; Ti(s) -0.04 3.93 -1.22; Al(s) 2.55 2.65 0.19; Ti(s) -0.08 -4.34 -1.23; Al(s) 2.32 -3.05 0.06; Al(s) -2.31 -2.89 -0.04"}}, "doubts": ["Some of these results are doubtful; see the notes after them."], "notes_on_the_results": {"doubts": ["AlClI3* is 0.14 eV higher in rev-vdW-DF2 in the lowest pose found with no bond past the usual limit."]}, "run_times": ["a search for a fragment's poses with the learned potential PET-MAD (89 atoms): 586 s on 16 vCPUs (AMD EPYC).", "a search for a step's saddles with the learned potential PET-MAD (89 atoms): 724 s on 16 vCPUs (AMD EPYC).", "rev-vdW-DF2 search for a saddle and its ends in our DFT code, with the learned potential PET-MAD choosing the steps (89 atoms): 308 s on 16 vCPUs (AMD EPYC).", "rev-vdW-DF2 relaxation of a slab in our DFT code (84 atoms): 24 s on 16 vCPUs (AMD EPYC).", "rev-vdW-DF2 single point on a slab in our DFT code, with a search for lower electronic states, 3 runs (84 to 89 atoms): 22 to 391 s each on 16 vCPUs (AMD EPYC, Intel Xeon).", "r²SCAN+rVV10 single point on a slab in our DFT code, with a search for lower electronic states, 2 runs (84 to 89 atoms): 85 to 148 s each on 16 vCPUs (AMD EPYC).", "optB88-vdW single point on a slab in our DFT code, with a search for lower electronic states, 2 runs (84 to 89 atoms): 35 to 134 s each on 16 vCPUs (AMD EPYC, Intel Xeon).", "RPBE single point on a slab in our DFT code, with a search for lower electronic states, 2 runs (84 to 89 atoms): 26 to 82 s each on 16 vCPUs (AMD EPYC, Intel Xeon).", "rev-vdW-DF2 force constants of an adsorbate by finite differences in our DFT code (89 atoms): 320 s on 16 vCPUs (AMD EPYC)."]}